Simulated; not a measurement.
{"formula": "C14H13NO5", "space_group": "P-1", "property": "relaxed structure and formation energy", "method": {"name": "r²SCAN+rVV10", "program": "dft", "known_error": "On molecular and organic crystals with hydrogen in our tests, none with a Hubbard U, it put 14 formation energies 0.1 eV per atom below their measured enthalpies, and made volumes 5% too small, on average. Its competing phases and elements may have used any of our builds. Put on one zero, their energies agreed within 0.13 meV per atom in nine of ten, but about one magnetic run in fifty ended in another state."}, "notes": ["The hull is built from a list of measured and predicted phases of these elements, in the same method. Most of those were relaxed by a learned potential and then loosely by DFT, which in a few left the potential's cell as it was.", "The formation energy leaves out zero-point energy, which matters with so much hydrogen.", "The cohesive energy is relative to free atoms, and not to free molecules.", "An organic compound can lie far above the hull and still keep, since its bonds change only over high barriers.", "The groups are judged by their atoms' distances, and leave out bonds to metals.", "A label such as C1 counts that element's sites, in the structure's order.", "The formation energy is relative to graphite, H₂ molecules, O₂ molecules and N₂ molecules.", "Our list of phases has no other structure of this formula, so none was compared.", "In a crystal of molecules, the gap in r²SCAN+rVV10 was typically 35 to 45% narrower than by G₀W₀ in our tests."], "values": {"formation_energy_eV_per_atom": -0.198, "energy_above_hull_meV_per_atom": 333, "cohesive_energy_eV_per_atom": 4.97, "band_gap_eV": 2.55, "gap_is_direct": false, "least_direct_gap_eV": 2.6, "density_g_per_cm3": 1.53, "volume_Å3_per_atom": 9.05, "magnetic_order": "none", "covalent_groups_of_non_metals_per_formula_unit": {"C14H13NO5": 1}, "dimensions_of_bonding": 0, "is_polar": false, "nearest_neighbours_Å": {"H–O": 0.98, "C–H": 1.08, "O–N": 1.23, "C–O": 1.24, "C–C": 1.34}, "neighbours": {"C1": "1 O at 1.43 Å and 3 C (1 at 1.49, 1 at 1.50 and 1 at 1.54 Å)", "C2, C4, C6, C8, C9, C10 and C13": "1 H at 1.08 to 1.09 Å and 2 C at 1.34 to 1.50 Å (C–C–C 118 to 124°)", "C3": "3 H at 1.09 Å and 1 C at 1.54 Å", "C5 and C12": "3 C at 1.34 to 1.52 Å", "C7": "1 H at 1.10 Å, 1 O at 1.41 Å and 2 C at 1.51 and 1.52 Å", "C11": "1 O at 1.24 Å and 2 C at 1.46 and 1.47 Å", "C14": "2 C at 1.39 Å and 1 N at 1.45 Å", "H1, H2, H4, H5, H6, H7, H9, H10, H11, H12 and H13": "1 C at 1.08 to 1.10 Å", "H3": "1 O at 0.98 Å, facing 1 O at 1.88 Å (O–H···O 152°)", "H8": "1 O at 0.99 Å, facing 1 O at 1.68 Å (O–H···O 176°)", "O1 and O4": "1 N at 1.23 Å", "O2 and O3": "1 H at 0.98 to 0.99 Å and 1 C at 1.41 to 1.43 Å", "O5": "1 C at 1.24 Å", "N": "2 O at 1.23 Å (123° apart) and 1 C at 1.45 Å"}, "lowest_mixture_of_other_formulas": [{"formula": "C", "share_of_atoms": 0.424}, {"formula": "H2O", "space_group": "R-3", "share_of_atoms": 0.364, "formation_energy_eV_per_atom": -1.067, "structure_is_from": "the Materials Project"}, {"formula": "NH3·H2O", "space_group": "Pbca", "share_of_atoms": 0.212, "formation_energy_eV_per_atom": -0.675}], "energy_above_that_mixture_meV_per_atom": 333}, "structure": {"cell": {"a": 6.89, "b": 8.633, "c": 10.363, "alpha": 100.77, "beta": 99.02, "gamma": 91.37}, "sites": [["C", "2i", 0.0143, 0.4789, 0.2399], ["C", "2i", 0.0508, 0.3917, 0.8322], ["C", "2i", 0.1284, 0.5598, 0.3771], ["C", "2i", 0.1514, 0.6232, 0.7405], ["C", "2i", 0.2389, 0.3554, 0.8598], ["C", "2i", 0.2938, 0.0188, 0.7093], ["C", "2i", 0.2988, 0.2144, 0.9226], ["C", "2i", 0.3007, 0.0119, 0.2302], ["C", "2i", 0.3397, 0.5903, 0.77], ["C", "2i", 0.3871, 0.9207, 0.6195], ["C", "2i", 0.3955, 0.456, 0.832], ["C", "2i", 0.4007, 0.1007, 0.8293], ["C", "2i", 0.3981, 0.9183, 0.1401], ["C", "2i", 0.4102, 0.09, 0.3498], ["H", "2i", 0.036, 0.6397, 0.4317], ["H", "2i", 0.0659, 0.6796, 0.1441], ["H", "2i", 0.0978, 0.2016, 0.0295], ["H", "2i", 0.1091, 0.7252, 0.6975], ["H", "2i", 0.1375, 0.0337, 0.6849], ["H", "2i", 0.1439, 0.0244, 0.2073], ["H", "2i", 0.1787, 0.4709, 0.4351], ["H", "2i", 0.2519, 0.4455, 0.1578], ["H", "2i", 0.2567, 0.6263, 0.3618], ["H", "2i", 0.307, 0.8568, 0.5257], ["H", "2i", 0.316, 0.8575, 0.0456], ["H", "2i", 0.4055, 0.2568, 1.0136], ["H", "2i", 0.4585, 0.6632, 0.7508], ["O", "2i", 0.1293, 0.162, 0.435], ["O", "2i", 0.1347, 0.1338, 0.9516], ["O", "2i", 0.1413, 0.3771, 0.1704], ["O", "2i", 0.4062, 0.2806, 0.5378], ["O", "2i", 0.4289, 0.5699, 0.1354], ["N", "2i", 0.309, 0.1845, 0.4471]], "relaxed_in": "r²SCAN+rVV10", "before_relaxation": {"source": "a measured one from the Crystallography Open Database", "space_group": "P-1", "cell": {"a": 6.994, "b": 8.766, "c": 10.623, "alpha": 101.66, "beta": 98.59, "gamma": 91.32}, "sites": [["C", "2i", 0.0143, 0.4842, 0.2395], ["C", "2i", 0.0513, 0.3879, 0.829], ["C", "2i", 0.1276, 0.5607, 0.373], ["C", "2i", 0.15, 0.618, 0.7436], ["C", "2i", 0.2357, 0.3536, 0.8571], ["C", "2i", 0.2954, 0.0202, 0.7084], ["C", "2i", 0.2968, 0.2162, 0.9179], ["C", "2i", 0.308, 0.0133, 0.2308], ["C", "2i", 0.3348, 0.5874, 0.7724], ["C", "2i", 0.3885, 0.9223, 0.6208], ["C", "2i", 0.3907, 0.4545, 0.8313], ["C", "2i", 0.3977, 0.1014, 0.826], ["C", "2i", 0.4049, 0.9188, 0.1429], ["C", "2i", 0.4131, 0.0895, 0.3475], ["H", "2i", 0.045, 0.633, 0.4232], ["H", "2i", 0.049, 0.673, 0.1502], ["H", "2i", 0.099, 0.201, 0.013], ["H", "2i", 0.113, 0.703, 0.7077], ["H", "2i", 0.161, 0.034, 0.6853], ["H", "2i", 0.175, 0.025, 0.2084], ["H", "2i", 0.176, 0.48, 0.4232], ["H", "2i", 0.234, 0.442, 0.161], ["H", "2i", 0.242, 0.622, 0.3614], ["H", "2i", 0.324, 0.868, 0.541], ["H", "2i", 0.335, 0.865, 0.059], ["H", "2i", 0.388, 0.252, 0.9987], ["H", "2i", 0.438, 0.654, 0.7581], ["O", "2i", 0.1344, 0.1645, 0.4307], ["O", "2i", 0.1354, 0.1357, 0.9468], ["O", "2i", 0.1362, 0.3828, 0.1673], ["O", "2i", 0.4056, 0.281, 0.5319], ["O", "2i", 0.4375, 0.5698, 0.1369], ["N", "2i", 0.3111, 0.1856, 0.4433]]}}, "measured": ["Measured at 100 K: a = 6.994 Å, b = 8.766 Å, c = 10.623 Å, α = 101.66°, β = 98.59° and γ = 91.32° (Redondo et al., Organic letters, 2010; COD 1503399). The relaxed volume is 5.2% smaller. In the measured cell, the relaxed fractional coordinates put every atom but H within 0.08 Å of its measured place, and every H within 0.25 Å. A measured place of H is often rough, above all where it was found with X-rays, which hardly see H and put it too near the atom that it is bonded to."], "notes_on_the_results": {"notes": ["DFT reaches this structure both by itself and after a learned potential has taken the relaxation's first steps. No distortion of lower symmetry was looked for, except any that an order of spins or orbitals brings, so the crystal may be unstable against one.", "Its volume ends 5% smaller than in the measured structure from which it began. The calculation leaves out thermal and zero-point expansion.", "The strongest bonds, judged by their lengths, form separate C₁₄H₁₃O₅N groups, and the shortest contact between those is H–O at 1.68 Å. Between atoms other than H it is O–O at 2.67 Å.", "No moments survive from a start with parallel spins.", "The band gap is indirect, from a point near k = (0.48, 0.11, −0.25) to a point near k = (0.17, −0.42, 0.08). The least direct gap lies at the zone-boundary point k = (0.5, 0, 0). Here k is in the reciprocal axes of the conventional cell."]}, "run_times": {"relaxation_and_ground_state": ["The learned potential PET-MAD, first guess at the structure, which DFT may not use (66 atoms): 63 s on 4 vCPUs (AMD EPYC).", "r²SCAN+rVV10 single point, 2 runs (66 atoms, 18 k-points, spin-polarised): 13 to 16 s each on 16 vCPUs (AMD EPYC).", "r²SCAN+rVV10 relaxation, 5 runs (66 atoms): from 12 s (18 k-points, 2 steps) to 40 s (18 k-points, 15 steps) on 16 vCPUs (AMD EPYC), summing to 1.9 min.", "r²SCAN+rVV10 single point with band energies, 3 runs (66 atoms, 18 k-points): from 16 s (bands at 30 k-points) to 24 s (bands at 67 k-points) on 16 vCPUs (AMD EPYC), summing to 63 s.", "Together these used 60 vCPU-minutes."]}}